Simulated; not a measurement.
{"film": "amorphous In–Ga–Zn oxide (In:Ga:Zn = 2:1:1)", "defect": "one H in an oxygen vacancy", "method": "Plane-wave PAW DFT in VASP 6.6.1, with the potentials In_d, Ga_d_GW, Zn, O and H, at 450 eV, in a periodic amorphous cell of about 72 metal atoms, made self-consistent at the one k-point (¼, ¼, ¼). Each run begins with a rough one in PBEsol, which in a charged cell gives a BRMIX warning, as it starts from neutral atoms. Every run is a single point at a structure that r²SCAN relaxed in our DFT code, in a cell that a learned potential had quenched. A defect's structure is a minimum from a search about one site. It needn't be the lowest there, nor its charge the stable one. The cell has one defect for about 100 O, and a uniform background cancels any charge. Its O are matched to the perfect film's by the least movement, which also names any vacant site, and a distance from the defect is from the nearest of that site and its H. r²SCAN and LAK are meta-GGAs, and HSE06 is a screened hybrid. A hyperfine coupling, as ESR or ENDOR sees it, is between the cell's one unpaired electron and a nucleus, with the atoms at rest, scalar relativity and no spin–orbit coupling. It has an isotropic (Fermi contact) part and a dipolar one, and its principal values include both. The core's polarisation is included for O, and left out for the metals. The nuclear g-factors are 5.586 for ¹H, −0.758 for ¹⁷O, 1.231 for ¹¹⁵In, 1.344 for ⁶⁹Ga and 0.350 for ⁶⁷Zn, from PySCF's table. An atom's spin is that within its own sphere, so the atoms' spins add up to less than one, and H's small sphere holds only about 37% of a neutral H atom's. The spread is the share of the atoms over which the spin lies, by the participation ratio of their spins' sizes. The pattern's standard deviation is that in field of all the ESR lines together, resolved splittings included, from the couplings of all the cell's In, Ga and H, taken as those isotopes, over all directions, at a g of 2 and in a much greater field. It isn't one line's width, and where one nucleus gives most of it, ESR may see separate lines. In, Ga and Zn count as bonded to O within 2.65, 2.35 and 2.5 Å, and to H within 2.45, 2.2 and 2.25, and H to O within 1.3.", "film's_making": "The film is modelled by 8 cubic, periodic and stoichiometric cells of 171 atoms, with no surface and no hydrogen of their own. A learned potential cooled each from a melt, at 10 K/ps from 1,900 to 700 K, at no pressure. r²SCAN relaxed the cells to zero pressure, though a cube keeps a shear stress of about 1 GPa, and aged them: it put a vacancy (neutral, and +2) or a proton at each O, or a hydride beside each metal atom, relaxed, undid that and relaxed again, and kept any form that was over 0.04 eV lower with no O–O or metal–metal bond. A wider search can still find lower ones. A sputtered or ALD film isn't made so, and its structure may differ.", "known_errors": "Such a form is almost never the stable one, and many sites have none. Of about 2,100, 99% lay over the mean of the two neighbouring charges in HSE06, and a neutral H atom by 1.7 to 3.2 eV. In eight small radicals in r²SCAN, each element's largest principal values were on average within 3% of those of PySCF with all electrons. In another, whose spin lies in a p orbital of O, r²SCAN's isotropic part there was 50% too large, and HSE06's 4%. At a Zn with spin in its d shell, the core's term that is left out can exceed the isotropic coupling. In six defects' cells in r²SCAN, four k-points moved the largest isotropic coupling by at most 3%, though in three the gap closed, so a larger cell, which wasn't tried, might not hold the electron so. LAK's and HSE06's values are at r²SCAN's structure, and would differ at their own. No second code has repeated a film.", "lab_check": "Against the largest principal values at ten nuclei, of interstitial Zn in ZnSe, H in CaF₂, muonium in MgO and the radicals ZnH, GaO and InO, HSE06's median miss was 5%, with eight within 30%, which passes our bars of 15% and three quarters. r²SCAN's was 5%, and LAK's 6%. But the only Ga and In among them, in GaO and InO, were 46 and 68% too small in HSE06, 30 and 44% in r²SCAN, and 10 and 12% in LAK. We found no measured coupling of a vacancy, or in a film.", "series": "Hyperfine couplings: single H atoms in oxygen vacancies in amorphous In–Ga–Zn oxide (In:Ga:Zn = 2:1:1)", "cell": {"name": "cell 2, site 107", "atoms_with_no_defect": "In36 Ga18 Zn18 O99", "side_Å": 13.01, "film's_density_g/cm³": 6.1}, "charge": "0", "hydrogen_is": "H on metal", "metals_about_the_vacant_site_in_the_perfect_film": "In3Zn", "atoms_within_4_Å_of_the_defect_or_described_below,_by_their_numbers_in_this_cell,_xyz_in_Å": "the vacant site: 1.76 2.89 0.20; H 170: 0.00 0.00 0.00; Zn 57: 0.68 -0.35 -1.48; Ga 40: 2.94 2.50 -0.95; In 31: -0.34 -1.23 1.31; In 5: 1.42 1.60 1.47; O 167: -0.28 2.28 0.36; In 10: 0.05 4.30 0.92; O 120: 1.64 5.10 -0.82; O 80: 3.26 2.22 2.23; In 6: -2.20 1.47 0.02; O 98: 0.82 3.22 2.66; O 100: 0.72 -2.24 -1.35; O 92: 0.84 -0.05 2.66; O 125: 2.61 0.56 -1.10; O 148: -1.87 0.69 -1.98; O 118: -1.99 -0.20 2.10; Zn 61: 2.73 4.07 2.71; O 88: 2.72 3.02 -2.76; O 89: 4.72 2.57 -0.74; O 77: 1.46 5.63 1.86; O 91: -1.56 -2.74 0.65; O 106: 0.68 0.62 -3.11; O 155: 1.32 -2.50 1.59; O 123: 4.17 5.02 1.59; In 28: 2.99 6.24 0.43; O 136: -3.57 -0.22 -0.19; O 134: -0.55 3.31 -2.53; Ga 53: -0.87 1.61 -3.21; In 14: 1.15 4.38 -3.20; In 1: -1.04 -3.41 -1.34; Ga 44: 2.42 -1.32 2.64; O 90: 3.57 -0.54 1.44; O 131: -0.96 5.58 -0.48; Ga 48: -3.31 -0.51 -2.09; In 29: 4.26 -0.72 -0.54", "about_this_form": ["A wider search in r²SCAN has since found a lower form at this site and charge."], "electrons": "one more than O²⁻, OH⁻, H⁻ and H₂ need", "spin's_spread": {"r²SCAN": 0.041, "LAK": 0.039, "HSE06": 0.036}, "atom_with_the_most_spin_in_its_sphere": {"r²SCAN": "Ga 40", "LAK": "Ga 40", "HSE06": "Ga 40"}, "nuclei,_which_are_any_H_and_the_atoms_with_the_most_spin_or_contact_density": [{"nucleus": "¹H of atom 170", "neighbours_(and_how_many_O_each_metal_has)": "Zn at 1.67 Å (3 O), In at 1.83 Å (4 O); nearest O at 2.32 and 2.72 Å", "spin_in_s,_p_and_d": {"r²SCAN": "0.003 0.000 0.000", "LAK": "0.002 0.000 0.000", "HSE06": "0.002 0.000 0.000"}, "isotropic_coupling_MHz": {"r²SCAN": 10.6, "LAK": 8.5, "HSE06": 9.6}, "principal_values_MHz": {"r²SCAN": [9.2, 9.7, 12.9], "LAK": [7.0, 7.7, 10.9], "HSE06": [8.0, 8.6, 12.1]}}, {"nucleus": "⁶⁹Ga of atom 40", "neighbours": "O at 1.80, 1.90 and 1.98 Å; nearest metal In at 2.99 Å", "from_the_defect_Å": 1.69, "in_the_perfect_film": "O at 1.80, 1.81, 1.87 and 1.96 Å; nearest metal In at 3.08 Å", "moved_from_there_Å": 0.13, "spin_in_s,_p_and_d": {"r²SCAN": "0.120 0.106 0.002", "LAK": "0.126 0.108 0.001", "HSE06": "0.124 0.107 0.005"}, "isotropic_coupling_MHz": {"r²SCAN": 2330, "LAK": 2490, "HSE06": 2378}, "principal_values_MHz": {"r²SCAN": [2262, 2265, 2462], "LAK": [2415, 2419, 2635], "HSE06": [2308, 2311, 2515]}}, {"nucleus": "¹⁷O of atom 80", "neighbours_(and_how_many_O_each_metal_has)": "Zn at 1.98 Å (5 O), In at 2.07 Å (6 O), In at 2.08 Å (4 O)", "from_the_defect_Å": 2.6, "in_the_perfect_film": "Zn at 1.91 Å (4 O), In at 2.08 Å (6 O), In at 2.11 Å (6 O)", "moved_from_there_Å": 0.71, "spin_in_s,_p_and_d": {"r²SCAN": "0.006 0.061 0.000", "LAK": "0.006 0.063 0.000", "HSE06": "0.006 0.061 0.000"}, "isotropic_coupling_MHz": {"r²SCAN": -49.0, "LAK": -51.0, "HSE06": -50.7}, "principal_values_MHz": {"r²SCAN": [-36.7, -37.4, -73.0], "LAK": [-39.4, -40.0, -73.8], "HSE06": [-38.1, -38.6, -75.4]}}, {"nucleus": "¹⁷O of atom 125", "neighbours_(and_how_many_O_each_metal_has)": "Ga at 1.98 Å (3 O), In at 2.17 Å (5 O), Zn at 2.17 Å (3 O), In at 2.21 Å (6 O)", "from_the_defect_Å": 2.8, "in_the_perfect_film": "Ga at 1.96 Å (4 O), In at 2.12 Å (5 O), Zn at 2.13 Å (4 O), In at 2.16 Å (5 O)", "moved_from_there_Å": 0.14, "spin_in_s,_p_and_d": {"r²SCAN": "0.008 0.057 0.000", "LAK": "0.009 0.062 0.000", "HSE06": "0.009 0.056 0.000"}, "isotropic_coupling_MHz": {"r²SCAN": -76, "LAK": -79, "HSE06": -80}, "principal_values_MHz": {"r²SCAN": [-65, -65, -99], "LAK": [-68, -68, -102], "HSE06": [-68, -68, -103]}}, {"nucleus": "¹¹⁵In of atom 5", "neighbours": "O at 2.08, 2.10, 2.12 and 2.14 Å; nearest metal Ga at 2.99 Å", "from_the_defect_Å": 1.84, "in_the_perfect_film": "O at 2.09, 2.10, 2.11, 2.19, 2.19 and 2.61 Å; nearest metal Ga at 3.15 Å", "moved_from_there_Å": 0.26, "spin_in_s,_p_and_d": {"r²SCAN": "0.018 0.018 0.010", "LAK": "0.016 0.018 0.010", "HSE06": "0.021 0.020 0.011"}, "isotropic_coupling_MHz": {"r²SCAN": 529, "LAK": 451, "HSE06": 578}, "principal_values_MHz": {"r²SCAN": [504, 506, 577], "LAK": [423, 426, 504], "HSE06": [549, 553, 634]}}, {"nucleus": "¹¹⁵In of atom 6", "neighbours": "O at 2.11, 2.17, 2.17, 2.18 and 2.21 Å; nearest metal Ga at 3.11 Å", "from_the_defect_Å": 2.64, "in_the_perfect_film": "O at 2.13, 2.14, 2.17, 2.24, 2.24 and 2.39 Å; nearest metal Ga at 3.14 Å", "moved_from_there_Å": 0.37, "spin_in_s,_p_and_d": {"r²SCAN": "0.004 0.003 0.001", "LAK": "0.004 0.003 0.001", "HSE06": "0.005 0.003 0.001"}, "isotropic_coupling_MHz": {"r²SCAN": 135, "LAK": 119, "HSE06": 125}, "principal_values_MHz": {"r²SCAN": [131, 131, 143], "LAK": [114, 115, 127], "HSE06": [121, 121, 133]}}, {"nucleus": "¹¹⁵In of atom 29", "neighbours": "O at 2.02, 2.11, 2.17, 2.17 and 2.39 Å; nearest metal In at 3.14 Å", "from_the_defect_Å": 4.36, "in_the_perfect_film": "O at 2.02, 2.12, 2.17, 2.17 and 2.52 Å; nearest metal In at 3.15 Å", "moved_from_there_Å": 0.09, "spin_in_s,_p_and_d": {"r²SCAN": "0.004 0.001 0.001", "LAK": "0.004 0.001 0.000", "HSE06": "0.004 0.001 0.000"}, "isotropic_coupling_MHz": {"r²SCAN": 130, "LAK": 100, "HSE06": 115}, "principal_values_MHz": {"r²SCAN": [127, 128, 134], "LAK": [98, 98, 104], "HSE06": [112, 113, 119]}}], "ESR_pattern's_standard_deviation_mT": {"whole": {"r²SCAN": 110.3, "LAK": 111.4, "HSE06": 114.0}, "without_the_nucleus_that_adds_most": {"r²SCAN": 59.1, "LAK": 50.0, "HSE06": 63.0}}, "run_times": ["r²SCAN single point with spin, and hyperfine couplings, in VASP (171 atoms): 1,896 s on 16 vCPUs (Intel Xeon).", "LAK single point with spin, and hyperfine couplings, in VASP (171 atoms): 1,885 s on 16 vCPUs (Intel Xeon).", "HSE06 single point with spin, and hyperfine couplings, in VASP (171 atoms): 3,667 s on 32 vCPUs (Intel Xeon)."]}